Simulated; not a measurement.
{"subject": "Segregation of Al to the coincidence interface of Mo(110) with Ti(0001)", "series": ["Guests at the coincidence interface of Mo(110) with Ti(0001), in which the guest changes", "Al at the interfaces of Mo (bcc), in which the other material or the faces that meet changes"], "method": "Plane-wave PAW r²SCAN, at a cutoff of 450 eV, with no spin–orbit coupling, zero-point energy or entropy. The periodic cell has 146 sites and one guest for every 1.05 nm² of the interface, 7.7 Å from its images. Its size is fixed, and its second interface, whose atoms are held, is 13.4 Å away across the Mo. The learned potential PET-MAD proposed forms at the interface from 45 starts. r²SCAN relaxed 9 of those forms, mostly the likeliest to be lowest. The perfect crystal, in a cell of 128 sites, was searched likewise. The starts had the guest both on sites and in holes, and an atom that it replaces goes to the perfect crystal. A guest beside a vacancy wasn't tried, and a large one may lie lower there. Nor was it tried on the sites of the Ti or inside that, where it may lie lower. Relaxations ran to 0.015 eV/Å, looser than the program's default, on 3 k-points with a Gaussian smearing of 0.25 eV. Each energy is a single point on 24 k-points, at a smearing of 0.15 eV, with a search for lower electronic states, extrapolated to no smearing. In those the program solves a few k-points and interpolates to the rest, which isn't its default, and the search's trials take a coarser mesh. The other cells' meshes are about as dense. The other methods are such single points on r²SCAN's lowest structures, scaled to their own volume of Mo: PBEsol (330 eV, lengths × 0.9932) and RPBE (330 eV, lengths × 1.008). Neighbours are an element's atoms up to 1.25 times as far as its nearest. A Bader charge is left out where the program warned that the basins are ill-defined. A segregation energy is a form's energy less that of the guest's lowest form in the perfect crystal, so a negative one means that the interface binds it. Whether the guest would dissolve or precipitate isn't tested.", "known_errors": "In our tests on 6 cases at interfaces, twice the area moved the lowest segregation energy by 0.04 eV on average (8% of the mean size, and at most 0.11 eV), and the change in the work of separation by 0.07 eV on average (8% of the mean size, and at most 0.18 eV). Harder searches on other potentials found a form over 0.05 eV lower, in the bulk or at the interface, in none of 20 random cases, and on the faces in 4 of 20. None of those tests had a compound wire or SiO2. ", "lab_check": "Too few measurements could be compared to pass or fail our segregation energies at interfaces. Against the only one, a loosely measured enthalpy at Al's interface with Al₂O₃, r²SCAN bound the guest too weakly, by 57% of the measured size.", "clean_interface": {"method": "r²SCAN", "surface_cells_of_wire_and_partner": [15, 14], "angle_between_their_shortest_lattice_vectors_deg": 0.4, "wire_strain_percent": 0, "partner_principal_strains_percent": [1.4, -0.6], "wire_thickness_A": 13.4, "partner_thickness_A": 9.2, "wire_atoms_in_a_full_layer": 15, "wire_atoms_added_at_the_interface": 0, "wires_outer_layers": [{"atoms": 15, "spacing_from_the_partners_first_layer_A": 2.27}], "pairs_across_the_interface": {"Mo-Ti": {"shortest_A": 2.65, "within_3.77_A": {"pairs_per_nm2": 53.2, "mean_A": 3.0}}}, "work_of_separation_J_m2": 4.78, "work_of_parting_one_layer_within_the_wire_J_m2": 5.77, "partner": "Every layer of it has distorted, by 0.18 to 0.34 Å.", "found_by": "learned potentials' searches over translations and the number of the wire's atoms, with the lowest forms relaxed in r²SCAN. The orientation and termination were chosen, and the interface was kept sharp."}, "doubts": ["Some of these results are doubtful; see the notes after them."], "in_the_perfect_crystal": [{"form": "in place of Mo", "r²SCAN": {"site_without_the_guest": {"neighbours": "14 Mo at a mean 2.91 Å", "Voronoi_volume_A3": 15.6}, "guest_to_neighbours_A": {"Mo": [2.76, 2.76, 2.76, 2.76, 2.76, 2.76, 2.76, 2.76, 3.11, 3.11, 3.11, 3.11, 3.11, 3.11]}, "guest_Voronoi_volume_A3": 15.9, "largest_move_of_the_host_A": 0.04, "guest_Bader_charge_e": 1.03, "guest_Hirshfeld_moment_muB": 0.0}, "PBEsol": {"guest_Hirshfeld_moment_muB": 0.0}, "RPBE": {"guest_Hirshfeld_moment_muB": 0.0}}], "at_the_interface": [{"form": "on a site of Mo, whose atom it has pushed into a hole, 1.1 Å from the plane", "such_places_per_nm2": 0.95, "note": "The guest or the wire has displaced an atom of the other material, so the interface is no longer sharp.", "r²SCAN": {"site_without_the_guest": {"neighbours": "4 Ti at a mean 3.00 Å and 10 Mo at a mean 2.89 Å", "Voronoi_volume_A3": 15.7}, "guest_to_neighbours_A": {"Mo": [2.74, 2.75, 2.75, 2.76, 2.76, 2.77, 3.07, 3.08, 3.1, 3.1, 3.12], "Ti": [2.78, 2.81, 3.11]}, "guest_Voronoi_volume_A3": 15.9, "largest_move_of_the_host_but_for_the_pushed_atom_A": 2.34, "guest_Hirshfeld_moment_muB": 0.0, "segregation_energy_eV": -0.65}}, {"form": "interstitial, 1.0 Å from the plane, towards the Ti", "such_places_per_nm2": 0.95, "r²SCAN": {"nearest_site_of_the_clean_cell_A": 1.58, "guest_to_neighbours_A": {"Ti": [2.68, 2.71, 2.72, 2.74, 2.8, 3.03, 3.2, 3.26, 3.27], "Mo": [2.69, 2.74, 3.0, 3.1]}, "guest_Voronoi_volume_A3": 16.3, "largest_move_of_the_host_A": 1.17, "guest_Hirshfeld_moment_muB": 0.01, "segregation_energy_eV": -0.55}, "PBEsol": {"guest_Hirshfeld_moment_muB": 0.0}, "RPBE": {"guest_Hirshfeld_moment_muB": 0.0}}, {"form": "in place of Mo, 1.2 Å from the plane", "such_places_per_nm2": 0.95, "r²SCAN": {"site_without_the_guest": {"neighbours": "10 Mo at a mean 2.89 Å and 3 Ti at a mean 2.89 Å", "Voronoi_volume_A3": 15.9}, "guest_to_neighbours_A": {"Mo": [2.69, 2.72, 2.73, 2.74, 2.76, 2.79, 3.06, 3.07, 3.09, 3.19], "Ti": [2.75, 2.95, 2.96]}, "guest_Voronoi_volume_A3": 16.0, "largest_move_of_the_host_A": 0.08, "guest_Hirshfeld_moment_muB": 0.0, "segregation_energy_eV": -0.05}}, {"form": "in place of Mo, 1.2 Å from the plane", "such_places_per_nm2": 0.95, "r²SCAN": {"site_without_the_guest": {"neighbours": "10 Mo at a mean 2.89 Å and 3 Ti at a mean 2.87 Å", "Voronoi_volume_A3": 15.7}, "guest_to_neighbours_A": {"Mo": [2.69, 2.72, 2.73, 2.74, 2.75, 2.8, 3.04, 3.07, 3.07, 3.19], "Ti": [2.73, 2.92, 2.99]}, "guest_Voronoi_volume_A3": 15.9, "largest_move_of_the_host_A": 0.15, "guest_Hirshfeld_moment_muB": 0.0, "segregation_energy_eV": -0.05}}, {"form": "in place of Mo, 1.2 Å from the plane", "such_places_per_nm2": 0.95, "r²SCAN": {"site_without_the_guest": {"neighbours": "10 Mo at a mean 2.89 Å and 3 Ti at a mean 2.89 Å", "Voronoi_volume_A3": 15.9}, "guest_to_neighbours_A": {"Mo": [2.69, 2.72, 2.73, 2.73, 2.76, 2.78, 3.05, 3.06, 3.09, 3.19], "Ti": [2.75, 2.94, 2.96]}, "guest_Voronoi_volume_A3": 16.0, "largest_move_of_the_host_A": 0.08, "guest_Hirshfeld_moment_muB": 0.0, "segregation_energy_eV": -0.01}}, {"form": "in place of Mo, 1.1 Å from the plane", "such_places_per_nm2": 0.95, "r²SCAN": {"site_without_the_guest": {"neighbours": "10 Mo at a mean 2.90 Å and 3 Ti at a mean 2.92 Å", "Voronoi_volume_A3": 16.2}, "guest_to_neighbours_A": {"Mo": [2.71, 2.73, 2.74, 2.74, 2.77, 2.78, 3.07, 3.08, 3.11, 3.19], "Ti": [2.79, 2.91, 3.03]}, "guest_Voronoi_volume_A3": 16.2, "largest_move_of_the_host_A": 0.17, "guest_Hirshfeld_moment_muB": 0.0, "segregation_energy_eV": 0.01}}, {"form": "in place of Mo, 1.1 Å from the plane (the roomiest site)", "such_places_per_nm2": 0.95, "r²SCAN": {"site_without_the_guest": {"neighbours": "10 Mo at a mean 2.91 Å and 4 Ti at a mean 3.09 Å", "Voronoi_volume_A3": 16.4}, "guest_to_neighbours_A": {"Mo": [2.73, 2.74, 2.74, 2.75, 2.76, 2.77, 3.08, 3.08, 3.15, 3.18], "Ti": [2.81, 2.85, 3.33, 3.47]}, "guest_Voronoi_volume_A3": 16.5, "largest_move_of_the_host_A": 0.11, "guest_Hirshfeld_moment_muB": 0.0, "segregation_energy_eV": 0.05}}, {"form": "in place of Mo, 3.4 Å from the plane (the tightest site)", "such_places_per_nm2": 0.95, "r²SCAN": {"site_without_the_guest": {"neighbours": "14 Mo at a mean 2.90 Å", "Voronoi_volume_A3": 15.5}, "guest_to_neighbours_A": {"Mo": [2.71, 2.73, 2.76, 2.76, 2.76, 2.76, 2.77, 2.77, 3.06, 3.09, 3.1, 3.1, 3.11, 3.14]}, "guest_Voronoi_volume_A3": 15.7, "largest_move_of_the_host_A": 0.11, "guest_Hirshfeld_moment_muB": 0.0, "segregation_energy_eV": 0.28}}], "lowest_form": {"segregation_energy_eV": {"r²SCAN": -0.55, "PBEsol": -0.76, "RPBE": -0.34}, "agreement": "The methods agree on the sign. In r²SCAN, PBEsol and RPBE the interface binds the guest. They span 0.42 eV, or 55% of the largest."}, "cohesion": {"method": "The cell is parted between its two materials by 13 Å of vacuum, with a dipole correction, and relaxed. The change in the work of separation is the guest's energy on the faces less that in its lowest form at the interface (Rice and Wang's measure), so a positive one strengthens it and a negative one embrittles it. This is ideal brittle parting, with no plasticity, and it matters only as far as the guest gathers there. r²SCAN relaxed 6 of the potential's forms on the faces. The two materials stay joined at the cell's second interface.", "lab_check": "This sort missed its lab check, of the sign of a guest's effect on adhesion. With the guest in the lowest form that counted on either face, r²SCAN (in some cases r²SCAN+rVV10) had the right sign in 12 of 13 cases where it lowers a measured adhesion, and in 6 of 11 where it raises one (3 of 11 before we found values on oxides' faces unsound, and stopped counting them). With the guest kept on the wire's face those were 9 of 13 and 9 of 11. Most of the measurements are loose, and a bare face can be far more reactive than a real one.", "doubts": ["Some of these results are doubtful; see the notes after them."], "with_the_guest_on_the_face_of_the_wire": {"form": "in place of Mo, in the outermost plane of the face of Mo", "r²SCAN": {"site_without_the_guest": {"neighbours": "10 Mo at a mean 2.87 Å"}, "guest_to_neighbours_A": {"Mo": [2.78, 2.78, 2.79, 2.79, 2.8, 2.8, 3.08, 3.08, 3.14, 3.14]}, "largest_move_of_the_host_A": 0.07, "guest_Bader_charge_e": 0.57, "guest_Hirshfeld_moment_muB": 0.0, "change_in_work_function_eV": 0.0, "segregation_energy_eV": -0.76}, "PBEsol": {"guest_Hirshfeld_moment_muB": 0.0}, "RPBE": {"guest_Hirshfeld_moment_muB": 0.0}, "change_in_work_of_separation_eV_per_guest": {"r²SCAN": -0.21, "PBEsol": 0.0, "RPBE": -0.37}, "at_this_coverage": {"r²SCAN": {"J_m2": -0.03, "percent_of_the_clean_work": -0.7}}, "agreement": "In r²SCAN and RPBE it lowers the work of separation of the interface. In PBEsol the value is within 0.05 eV of zero. They span 0.37 eV, or 100% of the largest."}, "with_the_guest_on_the_face_of_the_other_material": {"form": "added, 1.7 Å beyond the outermost plane of the face of Ti", "r²SCAN": {"guest_to_neighbours_A": {"Ti": [2.42]}, "largest_move_of_the_host_A": 0.61, "guest_Hirshfeld_moment_muB": 0.19, "change_in_work_function_eV": 0.08, "segregation_energy_eV": 0.59}, "PBEsol": {"guest_Hirshfeld_moment_muB": 0.01}, "RPBE": {"guest_Hirshfeld_moment_muB": 0.07}, "change_in_work_of_separation_eV_per_guest": {"r²SCAN": 1.14, "PBEsol": 1.3, "RPBE": 0.91}, "at_this_coverage": {"r²SCAN": {"J_m2": 0.17, "percent_of_the_clean_work": 3.6}}, "agreement": "The methods agree on the sign. In r²SCAN, PBEsol and RPBE it raises the work of this parting, which isn't the easiest. They span 0.39 eV, or 30% of the largest."}, "notes_on_the_results": {"doubts": ["In r²SCAN and RPBE, on the faces, the cell without the guest is magnetic, which may be an artefact."]}}, "structure": {"about": "The lowest form at the interface, relaxed in r²SCAN, in Å, from the guest outwards. The interface is normal to z.", "cell": [[0.0, 7.718, 0.0], [-13.643, 0.0, 0.0], [-0.46, 0.285, 22.588]], "atoms": "Al 0.00 0.00 0.00; Ti -2.68 -0.12 0.04; Mo -0.81 -1.30 -2.21; Ti 0.93 -2.54 0.14; Ti -0.79 2.60 0.07; Mo 1.02 1.31 -2.18; Ti 2.74 0.13 0.10; Ti 1.07 0.53 2.53; Mo -1.69 1.26 -2.14; Ti -0.87 -1.62 2.41; Mo 1.89 -1.24 -2.12; Ti -1.78 -2.66 -0.05; Ti 1.88 2.66 0.07; Ti -1.86 1.14 2.43; Ti 2.13 -2.40 2.66; Ti 0.13 3.41 2.53; Ti -3.50 2.50 0.06; Mo -3.56 -1.28 -2.17; Mo 0.12 0.03 -4.37; Mo 0.11 -3.84 -2.16; Ti 3.71 -2.39 0.14; Mo 3.74 1.34 -2.14; Ti -3.76 -1.16 2.43; Ti 3.09 2.45 2.53; Ti 4.08 -0.35 2.47; Ti 0.61 -1.36 4.76; Ti -0.39 1.53 4.76; Mo -2.62 0.03 -4.37; Mo -4.45 1.30 -2.15; Ti -4.42 -2.60 0.08; Mo -0.80 2.59 -4.37; Mo 1.03 -2.54 -4.36; Mo -2.62 -3.87 -2.17; Mo 2.83 -3.80 -2.12; Mo 2.85 0.03 -4.35; Mo 4.64 -1.22 -2.13; Ti -2.26 -0.59 4.76; Ti -2.79 3.83 2.41; Mo -1.71 -2.56 -4.38; Ti -5.36 -0.01 0.11; Ti 4.63 2.71 0.10; Mo 1.94 2.61 -4.37; Ti 5.52 0.11 0.11; Ti -4.73 1.53 2.43; Ti 2.75 0.68 4.77; Ti -1.33 -3.35 4.77; Ti -3.25 2.15 4.76; Ti 1.73 3.44 4.80; Mo -3.52 2.59 -4.36; Mo 3.75 -2.53 -4.34; Ti 3.77 -2.02 4.78; Ti 5.08 -3.12 2.46; Mo -4.44 -2.55 -4.36; Mo -0.79 -1.26 -6.58; Mo -6.27 -1.25 -2.15; Ti 6.01 1.88 2.46; Ti -6.26 2.61 0.11; Mo 1.04 1.32 -6.57; Mo 4.66 2.61 -4.34; Mo -5.35 0.03 -4.36; Mo -1.70 1.32 -6.58; Mo -5.36 -3.84 -2.15; Mo 6.46 1.33 -2.14; Ti 6.47 -2.49 0.10; Ti -4.22 -2.85 4.75; Mo 1.95 -1.25 -6.57; Ti -5.18 -0.12 4.75; Mo 5.55 -3.80 -2.13; Mo 5.57 0.04 -4.35; Ti 1.02 0.48 6.99; Ti -5.71 -3.50 2.44; Ti -6.69 -0.83 2.47; Ti 4.64 2.98 4.77; Ti -0.98 -1.47 7.11; Ti 5.59 0.27 4.77; Ti -1.95 1.26 7.12; Mo -3.52 -1.25 -6.59; Mo 0.13 -3.83 -6.58; Mo 3.77 1.32 -6.57; Ti 2.06 -2.45 7.00; Ti 0.00 3.41 7.08; Mo -4.43 1.32 -6.58; Mo -6.26 2.60 -4.35; Mo -2.61 -3.83 -6.59; Ti 3.08 2.34 7.07; Mo 2.86 -3.82 -6.57; Ti -3.85 -1.10 7.09; Mo 4.68 -1.25 -6.57; Ti -6.15 2.57 4.76; Ti 4.06 -0.47 7.09; Mo 6.47 -2.54 -4.34; Ti 6.55 -2.45 4.77; Ti -2.90 -3.77 7.10; Ti -4.81 1.56 7.09; Mo 0.14 0.04 -8.80; Mo -6.24 -1.25 -6.58; Mo -2.59 0.03 -8.81; Mo 1.05 -2.53 -8.80; Mo -0.77 2.61 -8.80; Mo 2.88 0.04 -8.80; Ti 5.02 -3.20 7.10; Mo -5.33 -3.83 -6.58; Mo -1.68 -2.54 -8.81; Mo 6.49 1.32 -6.58; Mo 1.96 2.61 -8.80; Mo -0.30 0.28 9.38; Mo 5.58 -3.82 -6.57; Ti 5.98 1.83 7.08; Mo 0.61 -2.27 9.35; Mo 2.43 0.36 9.35; Ti -5.76 -3.51 7.09; Ti -6.71 -0.85 7.08; Mo -3.01 0.25 9.34; Mo -3.51 2.61 -8.82; Mo -2.10 -2.33 9.36; Mo -1.21 2.82 9.40; Mo 1.52 2.90 9.34; Mo 3.79 -2.53 -8.80; Mo -4.42 -2.54 -8.82; Mo 3.35 -2.19 9.38; Mo -5.32 0.04 -8.82; Mo 4.70 2.61 -8.80; Mo 5.60 0.04 -8.81; Mo -3.92 2.85 9.33; Mo 5.15 0.42 9.34; Mo 4.26 2.99 9.37; Mo -4.83 -2.27 9.32; Mo -5.75 0.34 9.32; Mo -6.23 2.62 -8.82; Mo 1.07 1.31 -10.99; Mo -0.75 -1.27 -11.02; Mo -1.67 1.31 -11.03; Mo 1.97 -1.24 -10.99; Mo 6.51 -2.53 -8.82; Mo 6.07 -2.17 9.33; Mo -3.49 -1.26 -11.05; Mo 0.16 -3.84 -11.00; Mo 3.78 1.35 -11.01; Mo -6.66 2.94 9.32; Mo -2.58 -3.83 -11.04; Mo -4.40 1.32 -11.06; Mo 2.87 -3.80 -10.99; Mo 4.69 -1.22 -11.03; Mo -6.22 -1.23 -11.06; Mo -5.31 -3.81 -11.06; Mo 6.52 1.34 -11.05; Mo 5.61 -3.80 -11.04"}, "notes_on_the_results": {"doubts": ["A form at the interface that relaxed about 0.2 eV lower isn't counted, since in it the materials mixed.", "A form that counts at the interface moves three or more of the host's atoms by over 0.6 Å in this narrow cell, so its energy may depend on the coverage. "]}, "run_times": ["relaxations with the learned potential PET-MAD, which propose the guest's sites, 3 runs (128 to 146 atoms): 113 to 155 s each on 16 vCPUs (AMD EPYC).", "r²SCAN relaxation, 16 runs (128 to 147 atoms): 158 to 1,073 s each on 8 vCPUs (AMD EPYC, Intel Xeon).", "r²SCAN single point, with a search for lower electronic states, in the DFT code, 10 runs (128 to 147 atoms): 340 to 8,059 s each on 16 vCPUs (AMD EPYC, Intel Xeon).", "r²SCAN single point, with a search for lower electronic states, in the DFT code, 2 runs (128 to 146 atoms): 37 to 49 s each on one H200.", "PBEsol stresses of the perfect crystal, for its lattice, in the DFT code (1 atoms): 5 s on 16 vCPUs (AMD EPYC).", "PBEsol single point, with a search for lower electronic states, in the DFT code (128 atoms): 355 s on 16 vCPUs (Intel Xeon).", "PBEsol single point, with a search for lower electronic states, in the DFT code, 2 runs (128 to 146 atoms): 19 to 21 s each on one H200.", "RPBE stresses of the perfect crystal, for its lattice, in the DFT code (1 atoms): 4 s on 16 vCPUs (AMD EPYC).", "RPBE single point, with a search for lower electronic states, in the DFT code (128 atoms): 148 s on 16 vCPUs (Intel Xeon).", "RPBE single point, with a search for lower electronic states, in the DFT code, 6 runs (128 to 147 atoms): 17 to 55 s each on one H100.", "PBEsol single point, with a search for lower electronic states, in the DFT code, 5 runs (146 to 147 atoms): 30 to 89 s each on one H100.", "RPBE single point, with a search for lower electronic states, in the DFT code (146 atoms): 21 s on one H200.", "r²SCAN relaxation (146 atoms): 26 s on one H200.", "r²SCAN relaxation (145 atoms): 1,237 s on 16 vCPUs (Intel Xeon).", "r²SCAN relaxation, 12 runs (145 to 147 atoms): 29 to 78 s each on one H100.", "r²SCAN single point, with a search for lower electronic states, in the DFT code, 3 runs (146 to 147 atoms): 57 to 212 s each on one H100."]}